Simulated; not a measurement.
{"formula": "MnGaAlSe4", "space_group": "I-4", "property": "piezoelectric response", "method": {"name": "r²SCAN+rVV10, from the Berry phases and stresses of strained cells, the Born charges and the vibrations at Γ, at 0 K, with those charges from Berry phases, and with the electronic permittivity in HSE06, in its magnetic order and averaged over that order's domains", "program": "dft", "known_error": "In our tests of r²SCAN on three crystals like wurtzite, d₃₃ was 2 to 20% from the measured one, and a soft crystal's coefficients, or those whose electrons' and atoms' parts largely cancel, can be much further off; none of those tests was on a magnet."}, "notes": ["Perturbation theory here doesn't take r²SCAN with spin, so the electronic permittivity, on which k² and g rest in part, is HSE06's. In our tests HSE06's electronic permittivity was 5% below the measured one in MnO, and 7 to 25% below PBEsol+U's in four oxides.", "The coefficients are the independent ones of one structural domain, in Voigt's notation, with x along a and y in the plane of a and b. e is for a held strain, and d for a free crystal. Both change sign in the inverted crystal.", "The remaining notes are on the crystal's structure and ground state.", "Without a U, the gap in r²SCAN+rVV10 of a compound with moments on an open d shell can be several times too narrow.", "r²SCAN+rVV10 can choose the wrong magnetic order, or give one to a crystal that really has none."], "caution": "Some of these results are doubtful; see the notes after them.", "structure": {"cell": {"a": 5.662, "c": 10.784}, "sites": [["Mn", "2a", 0, 0, 0], ["Ga", "2c", 0, 0.5, 0.25], ["Al", "2b", 0, 0, 0.5], ["Se", "8g", 0.2323, 0.2468, 0.6332]], "relaxed_in": "r²SCAN+rVV10", "starting_structure": "a calculated one from the Open Quantum Materials Database"}, "values": {"largest_longitudinal_e_C_per_m2": 0.12, "largest_longitudinal_d_pC_per_N": 2.1, "largest_shear_d_pC_per_N": 6.1, "size_of_hydrostatic_d_pC_per_N": 0.0, "largest_longitudinal_g_mV_m_per_N": 28.9, "largest_thickness_coupling_k2_percent": 0.2, "largest_shear_thickness_coupling_k2_percent": 0.6, "largest_clamped_film_e31f_C_per_m2": 0.15, "largest_harvesting_figure_GPa": 0.29, "e_C_per_m2": {"e14": 0.09, "e15": 0.01, "e31": -0.01, "e36": 0.15}, "d_pC_per_N": {"d14": 2.6, "d15": 0.3, "d31": -0.9, "d36": 5.8}, "elastic_constants_GPa": {"C11": 57.4, "C12": 27.2, "C13": 35.8, "C33": 62.1, "C44": 32.7, "C66": 26.6, "C16": 2.0}}, "ground_state": {"method": "r²SCAN+rVV10", "program": "dft", "energy_above_hull_meV_per_atom": 1, "magnetic_order": "antiferromagnetic"}, "notes_on_the_results": {"notes": ["The longitudinal e is largest in size along (x, y, z) = (0.58, 0.58, 0.58), at +0.12 C/m². Of that, −0.62 comes from the electrons with the atoms held, and +0.74 from the atoms' shifts.", "A plate's most nearly longitudinal thickness vibration has a coupling k² of up to 0.2%, with the plate's normal along (x, y, z) = (0.59, 0.59, 0.54). Along it, the static permittivity with the cell held is 8.3, and the stiffness against stretching is 82 GPa. A shear thickness vibration's k² is up to 0.6%, with the normal along (x, y, z) = (0.73, 0.00, 0.68). Its motion is along (x, y, z) = (0.02, 1.00, −0.04), with an e of 0.12 C/m² in size and a stiffness at zero field of 29.5 GPa. The static permittivity along that normal is 8.4.", "In a film that its substrate holds in the plane, the transverse coefficient e₃₁,f, which is the charge on its faces for a stretch in the plane, is up to 0.15 C/m² in size, with the film's normal along c. With that normal, e₃₁,f is −0.15 C/m² for a stretch along (x, y, z) = (0.74, −0.67, 0.00), against +0.15 for one across that. Of the −0.15, +0.56 comes from the electrons with the atoms held, and −0.71 from the atoms' shifts, to which the vibration at 224 cm⁻¹ (56% Se and 41% Ga, by kinetic energy) gives −0.49. The harvesting figure e₃₁,f²/ε is up to 0.29 GPa, with the normal along c, where the film's relative permittivity is 8.9.", "In size, the largest longitudinal d is 2.1 pC/N, along (x, y, z) = (0.55, 0.60, 0.58). The largest voltage coefficient g of a plate with electrodes on its faces, which is d over the free crystal's permittivity, both along its normal, is 28.9 mV m/N, along (x, y, z) = (0.56, 0.61, 0.56). The largest shear coefficient of any cut is 6.1 pC/N in size, with the field along c, and the shear in the plane normal to the field. The crystal isn't polar, so an equal pressure on all sides gives no polarisation.", "The electrons' and the atoms' parts largely cancel, so e and the figures that follow from it are rough.", "For comparison, the crystal was relaxed again and calculated wholly in PBEsol, with a U of 3.9 eV on Mn, without dispersion forces. Its volume there is 0.3% larger. Its gap on the k-mesh is then 2.06 eV. That gives a largest longitudinal e of 0.13 C/m² and d of 2.5 pC/N. That relaxation, and any run in PBEsol with phonons or Berry phases, count in this record's times, but not in its values."]}, "run_times": {"this_property": ["r²SCAN+rVV10 finite-difference Γ-point phonons with their ground state (14 atoms, 60 k-points, spin-polarised): 29 min on 16 vCPUs (Intel Xeon).", "r²SCAN+rVV10 single point with Berry-phase polarisation, 56 runs (14 atoms, spin-polarised): from 18 s to 77 s (both of those: 75 k-points) on 16 vCPUs, summing to 39 min.", "HSE06 single point (14 atoms, 18 k-points, spin-polarised): 84 s on 16 vCPUs (Intel Xeon).", "HSE06 DFPT permittivity and Born charges with their ground state (14 atoms, 18 k-points, further k-points of its own for the field's response, spin-polarised): 22 min on 32 vCPUs (Intel Xeon).", "PBEsol+U single point (14 atoms, 32 k-points, spin-polarised): 26 s on 4 vCPUs (AMD EPYC).", "PBEsol+U single point (14 atoms, 126 k-points, spin-polarised): 30 s on 16 vCPUs (AMD EPYC).", "PBEsol+U relaxation (14 atoms, 32 k-points, spin-polarised, 5 steps): 26 s on 16 vCPUs (AMD EPYC).", "PBEsol+U single point with band energies, 2 runs (14 atoms, 126 k-points, spin-polarised): 26 s (bands at 15 k-points) and 52 s (bands at 115 k-points) on 16 vCPUs (AMD EPYC).", "PBEsol+U DFPT Γ-point phonons, permittivity and Born charges with their ground state (14 atoms, 60 k-points, further k-points of its own for the field's response, spin-polarised): 6.7 min on 16 vCPUs (Intel Xeon).", "PBEsol+U single point with Berry-phase polarisation, 13 runs (14 atoms, 60 k-points, spin-polarised): 14 to 26 s each on 16 vCPUs (Intel Xeon), summing to 4.2 min.", "Together these used 34 vCPU-hours."]}}